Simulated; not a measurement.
{"formula": "Na2RuO4", "space_group": "P2_1/c", "property": "band gap", "method": {"name": "HSE06, without phonons or spin–orbit coupling", "program": "dft", "known_error": "In our one test on a magnet of a 4d or 5d metal HSE06's gap was about 2 eV wider than the measured one, and in 44 magnetic insulators of 3d metals it missed by 0.7 eV on average."}, "notes": ["An atomic sphere holds only a third to three quarters of a 4d or 5d ion's spin.", "The remaining notes are on the crystal's structure and ground state.", "r²SCAN can choose the wrong magnetic order, or give one to a crystal that really has none."], "caution": "The crystal's structure or ground state is in some doubt; see the notes after the results.", "values": {"band_gap_eV": 2.45, "gap_type": "direct", "valence_top_at": "Γ", "conduction_bottom_at": "Γ", "least_direct_gap_eV": 2.45, "sizes_of_the_largest_moments_within_atomic_spheres_μB": {"Ru": 0.87, "O": 0.19}}, "structure": {"cell": {"a": 10.635, "b": 7.013, "c": 10.838, "beta": 119.37}, "sites": [["Na", "4e", 0.1489, 0.0823, 0.0795], ["Na", "4e", 0.1946, 0.5431, 0.0897], ["Na", "4e", 0.3125, 0.0153, 0.9132], ["Na", "4e", 0.3441, 0.5011, 0.899], ["Ru", "4e", 0.0003, 0.2432, 0.7514], ["Ru", "4e", 0.4983, 0.7265, 0.7514], ["O", "4e", 0.0176, 0.1448, 0.6115], ["O", "4e", 0.0211, 0.5082, 0.3423], ["O", "4e", 0.1605, 0.1877, 0.407], ["O", "4e", 0.1732, 0.7371, 0.2642], ["O", "4e", 0.3362, 0.2231, 0.7532], ["O", "4e", 0.3345, 0.6388, 0.6126], ["O", "4e", 0.4513, 0.525, 0.1503], ["O", "4e", 0.493, 0.6832, 0.4]], "relaxed_in": "r²SCAN", "starting_structure": "a measured one from the Crystallography Open Database"}, "ground_state": {"method": "r²SCAN", "program": "dft", "energy_above_hull_meV_per_atom": 0, "band_gap_eV": 1.17, "magnetic_order": "antiferromagnetic"}, "notes_on_the_results": {"notes": ["The remaining notes are on the crystal's structure and ground state.", "Learned potentials relaxed some other structures of this formula and put them higher, and DFT didn't calculate them, so one may still be lower.", "The ground state leaves out spin–orbit coupling, which is strong on Ru, and can change or remove the moments, and with them the order and any gap."]}, "run_times": {"this_property": ["HSE06 single point with band energies (56 atoms, 12 k-points, bands at 6 k-points, spin-polarised): 2.5 min on 32 vCPUs (AMD EPYC)."]}}